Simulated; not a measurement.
{"formula": "NaTlCeS3", "space_group": "P2_1/m", "property": "spin–orbit splittings at the band edges", "method": {"name": "r²SCAN with spin–orbit coupling", "program": "dft", "known_error": "In our tests on 11 semiconductors with no atom heavier than tellurium, r²SCAN's split-off energies were typically 5% under the measured ones (in Carrier and Wei, arXiv:cond-mat/0403409), while its gaps are usually too narrow, and its spin splittings have had only one test against measurement (Sakano et al., arXiv:1205.3005)."}, "notes": ["The bands, and so the gap, were made self-consistent with spin–orbit coupling, with no atom moved.", "The crystal has an inversion, which with time reversal keeps every level twofold, so no band's spins are split.", "Coordinates of k are in the reciprocal axes of the conventional cell.", "The remaining notes are on the crystal's structure and ground state.", "r²SCAN leaves the 4f electron of trivalent Ce at the Fermi level, which can make an insulator a metal. A partly filled 4f shell has several states in r²SCAN, and a calculation can end in one that is up to 0.1 eV per atom above the lowest.", "Without spin–orbit coupling, a narrow gap in r²SCAN+rVV10 of a compound of Sb, Te, Hg or Tl can be too wide as well as too narrow.", "With spin–orbit coupling a gap in r²SCAN+rVV10 is usually too narrow, so it needn't be nearer the real one than the gap without."], "caution": "The crystal's structure or ground state is in some doubt; see the notes after the results.", "values": {"r²SCAN_gap_without_the_coupling_eV": 0.74, "r²SCAN_gap_with_the_coupling_eV": 0.62, "valence_top_at": "near k = (0.5, 0, −0.33)", "conduction_bottom_at": "near k = (0.5, 0.46, −0.5)", "valence_spin_splitting_meV": 0, "valence_spin_splitting_coefficient_α_eV_Å": 0, "conduction_spin_splitting_meV": 0, "conduction_spin_splitting_coefficient_α_eV_Å": 0}, "structure": {"cell": {"a": 7.657, "b": 4.098, "c": 9.654, "beta": 93.34}, "sites": [["Na", "2e", 0.2319, 0.25, 0.4872], ["Tl", "2e", 0.9418, 0.25, 0.8377], ["Ce", "2e", 0.5775, 0.25, 0.189], ["S", "2e", 0.3119, 0.25, 0.979], ["S", "2e", 0.5697, 0.25, 0.6725], ["S", "2e", 0.8814, 0.25, 0.3317]], "relaxed_in": "r²SCAN+rVV10", "starting_structure": "a calculated one from the Alexandria database"}, "ground_state": {"method": "r²SCAN+rVV10", "program": "dft", "energy_above_hull_meV_per_atom": 43, "magnetic_order": "none"}, "notes_on_the_results": {"notes": ["Without the coupling, neither edge is a threefold level that lies clear of the other bands, so no split-off energy is given.", "The remaining notes are on the crystal's structure and ground state.", "Its Ce comes out tetravalent, with no moment, which is doubtful in a compound without N, O, F or Cl: in our tests Ce was trivalent in all 30 such compounds that had a gap and a measured structure, though most of their formulas ask for that. So the real crystal, if it exists, may have moments on Ce, and then a narrower gap or none, whatever the method's usual error."]}, "run_times": {"this_property": ["r²SCAN single point, 2 runs (12 atoms): 5 s (36 k-points) and 12 s (140 k-points) on 4 vCPUs (AMD EPYC).", "r²SCAN single point with band energies, 2 runs (12 atoms, 84 k-points): 9 s (bands at 139 k-points) and 11 s (bands at 32 k-points) on 16 vCPUs (Intel Xeon).", "r²SCAN single point with band energies (12 atoms, 84 k-points, bands at 30 k-points): 12 s on 4 vCPUs (AMD EPYC).", "r²SCAN+SOC single point with band energies (12 atoms, 60 k-points, with a search for the band edges over many further k-points): 19 s on 16 vCPUs (Intel Xeon).", "Together these used 12 vCPU-minutes."]}}